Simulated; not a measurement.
{"formula": "Fe5Ni6Ir", "space_group": "Immm", "property": "relaxed structure and formation energy", "method": {"name": "r²SCAN", "program": "dft", "known_error": "On magnetic metals in our tests, it missed measured formation enthalpies by 0.08 eV per atom and volumes by 2% on average. Its competing phases and elements may have used any of our builds. Put on one zero, their energies agreed within 0.13 meV per atom in nine of ten, but about one magnetic run in fifty ended in another state."}, "notes": ["A learned potential took the relaxation's first steps, and DFT finished it. No distortion of lower symmetry was looked for, except any that an order of spins or orbitals brings, so the crystal may be unstable against one.", "The values with spin–orbit coupling rest on a further run, with no atom moved and the spins started along c. All the others leave it out.", "The hull is built from a list of measured and predicted phases of these elements, in the same method. Most of those were relaxed by a learned potential and then loosely by DFT, which in a few left the potential's cell as it was.", "In our tests the cohesive energies of 22 transition metals missed by 0.4 eV per atom on average, and a compound carries its elements' errors in proportion.", "The states at the Fermi level are averaged over about 0.1 eV.", "A label such as Fe1 counts that element's sites, in the structure's order.", "The formation energy is relative to ferromagnetic bcc Fe, ferromagnetic fcc Ni and fcc Ir.", "Our list of phases has no other structure of this formula, so none was compared.", "r²SCAN puts the magnetic metals Cr, Fe and Co too low in energy beside many of their compounds, so one that has been made can seem unstable, most of all where that element is among its competing phases. In our tests, the formation energies of CoSb, Co₂P, Zr₂Co, HfCo₂, FeGe, FeSi and Cr₃Si lay about 0.1 to 0.2 eV per atom above measured ones, but those of Pt's alloys with Cr or Fe (CrPt₃, FePt, FePt₃ and Fe₃Pt) lay about as far below.", "The magnetic orders were compared without spin–orbit coupling, which is strong on Ir, and can change which is lowest.", "r²SCAN can give a metal moments that are too large, or that the real one lacks, and can choose the wrong order."], "structure": {"cell": {"a": 3.582, "b": 7.19, "c": 10.68}, "sites": [["Fe", "2a", 0, 0, 0], ["Fe", "4i", 0, 0, 0.331], ["Fe", "4j", 0.5, 0, 0.1642], ["Ni", "4h", 0, 0.2539, 0.5], ["Ni", "8l", 0, 0.2474, 0.1673], ["Ir", "2d", 0.5, 0, 0.5]], "relaxed_in": "r²SCAN", "before_relaxation": {"source": "a calculated one from the Alexandria database", "space_group": "Immm", "cell": {"a": 3.586, "b": 7.27, "c": 10.714}, "sites": [["Fe", "2a", 0, 0, 0], ["Fe", "4i", 0, 0, 0.3307], ["Fe", "4j", 0.5, 0, 0.1654], ["Ni", "4h", 0, 0.2553, 0.5], ["Ni", "8l", 0, 0.2472, 0.1674], ["Ir", "2d", 0.5, 0, 0.5]]}}, "values": {"formation_energy_eV_per_atom": -0.109, "energy_above_hull_meV_per_atom": 32, "cohesive_energy_eV_per_atom": 4.97, "band_gap_eV": 0.0, "states_at_fermi_level_per_eV_per_atom": 0.59, "unenhanced_sommerfeld_coefficient_mJ_per_K2_per_mol_of_atoms": 1.39, "density_g_per_cm3": 9.94, "volume_Å3_per_atom": 11.46, "magnetic_order": "ferromagnetic", "kind_of_order_is_decided_in_this_method": true, "net_moment_μB_per_formula_unit": 19.5, "formation_energy_with_spin_orbit_eV_per_atom": -0.109, "band_gap_with_spin_orbit_eV": 0.0, "states_at_fermi_level_with_spin_orbit_per_eV_per_atom": 0.56, "dimensions_of_bonding": 3, "is_polar": false, "nearest_neighbours_Å": {"Fe–Ni": 2.49, "Fe–Fe": 2.51, "Fe–Ir": 2.54}, "neighbours": {"Fe1": "4 Fe at 2.51 Å and 8 Ni at 2.52 Å [cuboctahedron]", "Fe2": "8 Ni (2 at 2.49, 4 at 2.55 and 2 at 2.57 Å), 2 Fe at 2.53 Å and 2 Ir at 2.54 Å [cuboctahedron]", "Fe3": "8 Ni (2 at 2.49, 4 at 2.52 and 2 at 2.56 Å) and 4 Fe (2 at 2.51 and 2 at 2.53 Å) [cuboctahedron]", "Ni1": "6 Fe (2 at 2.49, 2 at 2.52 and 2 at 2.57 Å), 4 Ni at 2.53 Å and 2 Ir at 2.56 Å [cuboctahedron]", "Ni2": "7 Fe at 2.49 to 2.56 Å, 4 Ni (2 at 2.52 and 2 at 2.53 Å) and 1 Ir at 2.55 Å [cuboctahedron]", "Ir": "4 Fe at 2.54 Å and 8 Ni (4 at 2.55 and 4 at 2.56 Å) [cuboctahedron]"}, "shortest_distances_of_other_pairs_Å": {"Ir–Ir": 3.58}, "lowest_mixture_of_other_formulas": [{"formula": "FeNi3", "space_group": "Pm-3m", "share_of_atoms": 0.667, "formation_energy_eV_per_atom": -0.13, "structure_is_from": "the Materials Project"}, {"formula": "Fe3Ir", "space_group": "P4/mmm", "share_of_atoms": 0.333, "formation_energy_eV_per_atom": -0.164, "structure_is_by_analogy": true}], "energy_above_that_mixture_meV_per_atom": 32}, "run_times": {"relaxation_and_ground_state": ["The learned potential PET-OMat, first guess at the structure, which DFT may not use (12 atoms): 14 s on 4 vCPUs (Intel Xeon).", "r²SCAN single point, 10 runs (12 atoms): from 16 s (288 k-points, light settings) to 58 s (288 k-points, spin-polarised, light settings) on 4 vCPUs (Intel Xeon), summing to 5.4 min.", "r²SCAN single point, 19 runs (spin-polarised): from 10 s (24 atoms, 144 k-points, light settings) to 85 s (24 atoms, 400 k-points) on 16 vCPUs, summing to 11 min.", "r²SCAN relaxation, 3 runs (spin-polarised, 5 steps): from 16 s (12 atoms, 288 k-points) to 58 s (24 atoms, 150 k-points) on 16 vCPUs (AMD EPYC), summing to 1.9 min.", "r²SCAN single point (12 atoms, 288 k-points, spin-polarised, light settings): 1.9 min on 4 vCPUs (Intel Xeon).", "r²SCAN single point (24 atoms, 144 k-points, spin-polarised, light settings): 4.7 min on 16 vCPUs (AMD EPYC).", "r²SCAN single point with band energies (12 atoms, 675 k-points, bands at 263 k-points, spin-polarised): 41 s on 16 vCPUs (AMD EPYC).", "r²SCAN single point with density of states (12 atoms, 135 k-points, 1,080-point k-mesh for the density of states, spin-polarised): 25 s on 16 vCPUs (AMD EPYC).", "r²SCAN+SOC single point with density of states (12 atoms, 135 k-points, 1,080-point k-mesh for the density of states): 45 s on 16 vCPUs (AMD EPYC).", "Together these used 5.6 vCPU-hours."]}}